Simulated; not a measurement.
{"formula": "K3Bi3NpS8", "space_group": "R-3m", "property": "relaxed structure and formation energy", "method": {"name": "r²SCAN+rVV10", "program": "dft", "known_error": "On compounds of Pa to Cm in our tests, with or without rVV10, it missed over 50 measured formation enthalpies by 0.07 to 0.08 eV per atom and 147 volumes by 2.2% on average."}, "notes": ["A learned potential took the relaxation's first steps, and DFT finished it. No distortion of lower symmetry was looked for, except any that an order of spins or orbitals brings, so the crystal may be unstable against one.", "The values with spin–orbit coupling rest on a further run, with no atom moved and the spins started along c. All the others leave it out. With Pa to Cm we haven't tested the coupling's effect on the formation energy against measurement, and it can differ much between functionals and between programs.", "The hull is built from a list of measured and predicted phases of these elements, in the same method. Most of those were relaxed by a learned potential and then loosely by DFT, which in a few left the potential's cell as it was.", "In our tests the cohesive energies of Th to Cm missed by up to 1 eV per atom.", "Without spin–orbit coupling, which lowers free atoms of Tl, Pb, Bi and Po, the cohesive energy is too high.", "A label such as S1 counts that element's sites, in the structure's order.", "The formation energy is relative to bcc K, rhombohedral Bi, α-Np and orthorhombic S₈.", "Our list of phases has no other structure of this formula, so none was compared.", "A partly filled 5f shell has several states in r²SCAN, and a calculation can end in one that is up to 0.1 eV per atom above the lowest, with another gap and another ranking of the magnetic orders.", "The moments on neptunium are the spins alone, without the orbital moment, which opposes the spin and is usually as large or larger. The real moments on neptunium, and their order, may be quite different, or they may vanish.", "Neptunium has no stable isotope, so this crystal is radioactive.", "With spin–orbit coupling a gap in r²SCAN+rVV10 is usually too narrow, so it needn't be nearer the real one than the gap without.", "r²SCAN+rVV10 can choose the wrong magnetic order, or give one to a crystal that really has none."], "caution": "Some of these results are doubtful; see the notes after them.", "values": {"formation_energy_eV_per_atom": -1.131, "energy_above_hull_meV_per_atom": 2, "cohesive_energy_eV_per_atom": 3.79, "band_gap_eV": 1.51, "gap_is_direct": true, "least_direct_gap_eV": 1.51, "density_g_per_cm3": 4.83, "volume_Å3_per_atom": 28.38, "magnetic_order": "antiferromagnetic", "kind_of_order_is_decided_in_this_method": true, "net_moment_μB_per_formula_unit": 0.0, "formation_energy_with_spin_orbit_eV_per_atom": -1.056, "band_gap_with_spin_orbit_eV": 1.12, "dimensions_of_bonding": 3, "is_polar": false, "nearest_neighbours_Å": {"Np–S": 2.71, "Bi–S": 2.83, "K–S": 3.17}, "neighbours": {"K": "6 S (2 at 3.17 and 4 at 3.19 Å) [KS₆ octahedron, angles 75 to 105°]", "Bi": "6 S at 2.83 Å [BiS₆ octahedron, angles 83 to 97°]", "Np": "6 S at 2.71 Å [NpS₆ octahedron]", "S1": "3 Bi at 2.83 Å and 3 K at 3.17 Å", "S2": "1 Np at 2.71 Å, 2 Bi at 2.83 Å and 2 K at 3.19 Å"}, "lowest_mixture_of_other_formulas": [{"formula": "KBiS2", "space_group": "R-3m", "share_of_atoms": 0.745, "formation_energy_eV_per_atom": -0.952, "structure_is_from": "the Materials Project"}, {"formula": "Np3S5", "space_group": "Pnma", "share_of_atoms": 0.123, "formation_energy_eV_per_atom": -2.07, "structure_is_from": "the Materials Project"}, {"formula": "KNp2S6", "space_group": "Immm", "share_of_atoms": 0.092, "formation_energy_eV_per_atom": -1.556, "structure_is_by_analogy": true}, {"formula": "K2Bi8S13", "space_group": "C2/m", "share_of_atoms": 0.039, "formation_energy_eV_per_atom": -0.629, "structure_is_by_analogy": true}], "energy_above_that_mixture_meV_per_atom": 2}, "structure": {"cell": {"a": 8.14, "c": 22.256}, "sites": [["K", "9d", 0.5, 0, 0.5], ["Bi", "9e", 0.5, 0, 0], ["Np", "3a", 0, 0, 0], ["S", "6c", 0, 0, 0.2622], ["S", "18h", 0.1599, 0.8401, 0.0675]], "relaxed_in": "r²SCAN+rVV10", "before_relaxation": {"source": "a calculated one from the Alexandria database", "space_group": "R-3m", "cell": {"a": 8.224, "c": 22.667}, "sites": [["K", "9d", 0.5, 0, 0.5], ["Bi", "9e", 0.5, 0, 0], ["Np", "3a", 0, 0, 0], ["S", "6c", 0, 0, 0.2632], ["S", "18h", 0.1588, 0.8412, 0.0661]]}}, "notes_on_the_results": {"notes": ["Through its 6 S, Bi shares edges with 4 Bi and 2 Np. Through its 6 S, Np shares edges with 6 Bi. That count leaves out K.", "The relaxed crystal is itself among the listed phases, one from Alexandria.", "Its gap is called direct or indirect in the zone of the magnetic cell, which is twice as large as the crystal's primitive cell and folds its bands. r²SCAN puts the filled 5f levels of neptunium too high and the empty ones too low, so the real gap may be much wider than r²SCAN's.", "Its band edges weren't searched for again with spin–orbit coupling, so its gap with that may be too wide."]}, "run_times": {"relaxation_and_ground_state": ["The learned potential PET-OMat, first guess at the structure, which DFT may not use (15 atoms): 9 s on 4 vCPUs (Intel Xeon).", "r²SCAN+rVV10 single point, 4 runs (15 atoms): from 20 s (16 k-points, light settings) to 93 s (25 k-points, spin-polarised) on 4 vCPUs, summing to 3.3 min.", "r²SCAN+rVV10 single point, 7 runs (spin-polarised): from 22 s (30 atoms, 16 k-points, light settings) to 5.3 min (30 atoms, 64 k-points) on 16 vCPUs, summing to 12 min.", "r²SCAN+rVV10 relaxation, 3 runs (spin-polarised): from 83 s (15 atoms, 25 k-points, 6 steps) to 3.9 min (30 atoms, 15 k-points, 2 steps) on 16 vCPUs, summing to 6.8 min.", "r²SCAN+rVV10 relaxation (30 atoms, 64 k-points, spin-polarised, 4 steps): 22 min on 32 vCPUs (Intel Xeon).", "r²SCAN+rVV10 single point with band energies, 3 runs (30 atoms, spin-polarised): from 57 s (15 k-points, bands at 9 k-points) to 2.4 min (64 k-points, bands at 32 k-points) on 16 vCPUs (AMD EPYC), summing to 5.0 min.", "r²SCAN+rVV10+SOC single point with band energies (30 atoms, 15 k-points, bands at 9 k-points): 5.8 min on 16 vCPUs (AMD EPYC).", "Together these used 20 vCPU-hours."]}}